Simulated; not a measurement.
{"formula": "ScTe", "space_group": "P6_3/mmc", "property": "dilute substitutional solute", "of": {"solute": "Pd"}, "method": {"name": "r²SCAN+rVV10 supercell, relaxed in a fixed cell and corrected for its strain", "program": "dft", "known_error": "In pure non-magnetic metals, plain r²SCAN missed 22 measured heats of solution by 0.13 eV on average and up to 0.5, 32 changes of volume by 0.6 Å³ and up to 3.8, with transition metals' the worst, and 18 bindings with a vacancy by 0.07 eV and up to 0.2, and all three heats at saturation were 0.3 to 0.7 eV too high; no compound was checked."}, "notes": ["One atom of Pd took the place of one of Te or Sc in a supercell of 48 atoms that repeats every 10.7 Å, and the atoms were relaxed in the fixed cell. Each of two unlike sites was calculated.", "No site between the atoms was calculated. Each relaxation kept its starting symmetry, so a lower form with less would have been missed. Zero-point motion and the entropy of vibrations are left out.", "The values leave out spin–orbit coupling."], "structure": {"cell": {"a": 4.116, "c": 6.902}, "sites": [["Sc", "2a", 0, 0, 0], ["Te", "2c", "1/3", "2/3", 0.25]], "relaxed_in": "r²SCAN+rVV10", "starting_structure": "a calculated one from the Materials Project"}, "values": {"replaces": "Te", "heat_of_solution_from_its_element_eV": -0.69, "chemical_potential_of_the_replaced_atom_for_that_heat_from_its_element_eV": -2.6, "heat_of_solution_at_saturation_eV": 0.99, "change_of_volume_Å3_per_solute_atom": -3.9}, "ground_state": {"method": "r²SCAN+rVV10", "program": "dft", "energy_above_hull_meV_per_atom": 0, "magnetic_order": "none"}, "notes_on_the_results": {"notes": ["Its heat of solution on Te is −0.69 eV, counted from fcc Pd (space group Fm-3m, ferromagnetic in r²SCAN+rVV10, unlike the real metal; the moments lower it by about 10 meV per atom), so dissolving it gives off heat. That is for the growth of the host that favours the solute most, with a chemical potential, counted from the element at 0 K, of −2.60 eV for Te, in equilibrium with solid Sc₃Te₂ from Alexandria. It would be 0.81 eV on Sc, in the growth that favours each. So those differences aren't site preferences. In a growth in which the host is poorest in Te, the Pd prefers the site of Te to that of Sc by 1.82 eV. In a growth in which the host is poorest in Sc, the Pd prefers the site of Te to that of Sc by 1.17 eV. At saturation the heat on Te is 0.99 eV, with chemical potentials, counted from the elements at 0 K, of −1.35 eV for Pd and −2.27 eV for Te, in equilibrium with solid ScPd from the Materials Project. The higher that is, the less dissolves.", "Relaxing moves the nearest atoms: 6 Sc by 0.23 Å inwards on average. By the cell's stress and the host's bulk modulus, each atom of Pd would shrink the crystal by 3.9 Å³, or 15% of a mean atom's volume. The Pd has next to no moment.", "The remaining notes are on the crystal's structure and ground state.", "Another structure of this formula, a measured one (COD 2018282) in space group P6_3/mmc too but with its atoms arranged differently, lies 17 meV per atom above the crystal."]}, "run_times": {"this_property": ["Choice of a supercell: 3 s on 16 vCPUs (AMD EPYC).", "r²SCAN+rVV10 single point, 7 runs: from 20 s (4 atoms, 1,344 k-points) to 98 s (48 atoms, 3×3×3 k-mesh, spin-polarised) on 16 vCPUs (AMD EPYC), summing to 6.2 min.", "r²SCAN+rVV10 relaxation in a fixed cell, 4 runs (48 atoms, 3×3×3 k-mesh): from 25 s (4 steps) to 88 s (5 steps) on 16 vCPUs (AMD EPYC), summing to 3.2 min.", "Together these used 2.5 vCPU-hours.", "Its runs, timed or not, include those on the perfect crystal, but not any shared ones behind its elements' energies and its competing phases."]}}